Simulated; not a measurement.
{"series": "The resistance that guests add to the Σ7 (0001) twist boundary of Ru (hcp)", "what_changes": "the guest", "about": "These values are gathered from the members' own records, and the series may have further members that aren't given here. A pair of members is compared in the methods that have both. The methods disagree on it if two put it in opposite orders, each by more than any stated margin, and it's otherwise too close to tell if one is within that margin. Signs are counted likewise. A percentage is null where the mean size is within the margin. Agreement between methods doesn't show that they're right.", "quantities": [{"quantity": "the added specific resistance at 0.75 guests per nm², in fΩ m²", "methods_and_checks": [{"for": ["Ag", "Al", "B", "C", "Cl", "Cu", "F", "H", "Mg", "Mo", "N", "Ni", "O", "P", "S", "Si", "Sn", "Ta", "Ti", "W", "Zn"], "about": "Landauer transmission from plane-wave DFT, in r²SCAN, PBEsol and LAK (the meta-GGA of Lebeda, Aschebrock and Kümmel), across one flat, ordered boundary that r²SCAN relaxed from potentials' proposals. The resistance leaves out the perfect crystals' ballistic one. We found no usable measurement of what a known amount of an impurity adds to a boundary's resistance. On elemental metals' clean boundaries this method missed its lab check, as in earlier studies, since real polycrystals resisted up to several times as much. The guests are an ordered array, relaxed from the lowest site that a dilute search found."}, {"for": ["Co"], "about": "Landauer transmission from plane-wave DFT, in r²SCAN and PBEsol, across one flat, ordered boundary that r²SCAN relaxed from potentials' proposals. The resistance leaves out the perfect crystals' ballistic one. We found no usable measurement of what a known amount of an impurity adds to a boundary's resistance. On elemental metals' clean boundaries this method missed its lab check, as in earlier studies, since real polycrystals resisted up to several times as much. The guests are an ordered array, relaxed from the lowest site that a dilute search found."}, {"for": ["Mn"], "about": "The resistance leaves out the perfect crystals' ballistic one. We found no usable measurement of what a known amount of an impurity adds to a boundary's resistance. On elemental metals' clean boundaries this method missed its lab check, as in earlier studies, since real polycrystals resisted up to several times as much. The guests are an ordered array, relaxed from the lowest site that a dilute search found."}], "members": [{"member": "Ag", "note": "The clean boundary has 0.627 fΩ m² in r²SCAN. In r²SCAN and PBEsol and LAK this cell or the clean one lacks the second, refined self-consistent run, so their difference is less sure.", "r²SCAN": 0.005, "PBEsol": 0.006, "LAK": 0.006}, {"member": "Al", "note": "The clean boundary has 0.627 fΩ m² in r²SCAN. In r²SCAN and PBEsol and LAK this cell or the clean one lacks the second, refined self-consistent run, so their difference is less sure.", "r²SCAN": 0.046, "PBEsol": 0.046, "LAK": 0.047}, {"member": "B", "note": "The clean boundary has 0.627 fΩ m² in r²SCAN. From its start at the searched site the grains slid by 0.6 Å, and neighbours' distances changed by up to 0.6 Å. So the boundary has changed its form, and the added resistance includes that. In r²SCAN and PBEsol and LAK this cell or the clean one lacks the second, refined self-consistent run, so their difference is less sure.", "r²SCAN": -0.019, "PBEsol": -0.017, "LAK": -0.02}, {"member": "C", "note": "The clean boundary has 0.627 fΩ m² in r²SCAN. From its start at the searched site the grains slid by 0.6 Å, and neighbours' distances changed by up to 0.6 Å. So the boundary has changed its form, and the added resistance includes that. In r²SCAN and PBEsol and LAK this cell or the clean one lacks the second, refined self-consistent run, so their difference is less sure.", "r²SCAN": -0.025, "PBEsol": -0.022, "LAK": -0.027}, {"member": "Cl", "note": "The clean boundary has 0.627 fΩ m² in r²SCAN. In r²SCAN and PBEsol and LAK this cell or the clean one lacks the second, refined self-consistent run, so their difference is less sure.", "r²SCAN": -0.024, "PBEsol": -0.022, "LAK": -0.025}, {"member": "Co", "note": "The clean boundary has 0.627 fΩ m² in r²SCAN. What a magnetic guest adds has differed up to tenfold between our functionals, and the main one needn't be the best. Outside MoSi2, our only test of such guests is that leaving out the refined run moved six by about 1% of the clean boundary's resistance, or less. The methods' moments on the guest differ by over half. In r²SCAN and PBEsol this cell or the clean one lacks the second, refined self-consistent run, so their difference is less sure.", "r²SCAN": 0.0, "PBEsol": -0.006}, {"member": "Cu", "note": "The clean boundary has 0.627 fΩ m² in r²SCAN. In r²SCAN and PBEsol and LAK this cell or the clean one lacks the second, refined self-consistent run, so their difference is less sure.", "r²SCAN": 0.007, "PBEsol": 0.007, "LAK": 0.007}, {"member": "F", "note": "The clean boundary has 0.627 fΩ m² in r²SCAN. In r²SCAN and PBEsol and LAK this cell or the clean one lacks the second, refined self-consistent run, so their difference is less sure.", "r²SCAN": -0.005, "PBEsol": -0.003, "LAK": -0.006}, {"member": "H", "note": "The clean boundary has 0.627 fΩ m² in r²SCAN. In r²SCAN and PBEsol and LAK this cell or the clean one lacks the second, refined self-consistent run, so their difference is less sure.", "r²SCAN": 0.002, "PBEsol": 0.003, "LAK": 0.002}, {"member": "Mg", "note": "The clean boundary has 0.627 fΩ m² in r²SCAN. In r²SCAN and PBEsol and LAK this cell or the clean one lacks the second, refined self-consistent run, so their difference is less sure.", "r²SCAN": 0.054, "PBEsol": 0.054, "LAK": 0.054}, {"member": "Mn", "r²SCAN": 0.03, "PBEsol": 0.016, "LDA": 0.012}, {"member": "Mo", "note": "The clean boundary has 0.627 fΩ m² in r²SCAN. In r²SCAN and PBEsol and LAK this cell or the clean one lacks the second, refined self-consistent run, so their difference is less sure.", "r²SCAN": 0.01, "PBEsol": 0.009, "LAK": 0.01}, {"member": "N", "note": "The clean boundary has 0.627 fΩ m² in r²SCAN. From its start at the searched site the grains slid by 0.6 Å, and neighbours' distances changed by up to 0.6 Å. So the boundary has changed its form, and the added resistance includes that. In r²SCAN and PBEsol and LAK this cell or the clean one lacks the second, refined self-consistent run, so their difference is less sure.", "r²SCAN": -0.029, "PBEsol": -0.026, "LAK": -0.032}, {"member": "Ni", "note": "The clean boundary has 0.627 fΩ m² in r²SCAN. In r²SCAN and PBEsol and LAK this cell or the clean one lacks the second, refined self-consistent run, so their difference is less sure.", "r²SCAN": -0.007, "PBEsol": -0.007, "LAK": -0.007}, {"member": "O", "note": "The clean boundary has 0.627 fΩ m² in r²SCAN. From its start at the searched site the grains slid by 0.6 Å, and neighbours' distances changed by up to 0.6 Å. So the boundary has changed its form, and the added resistance includes that. In r²SCAN and PBEsol and LAK this cell or the clean one lacks the second, refined self-consistent run, so their difference is less sure.", "r²SCAN": -0.024, "PBEsol": -0.022, "LAK": -0.026}, {"member": "P", "note": "The clean boundary has 0.627 fΩ m² in r²SCAN. In r²SCAN and PBEsol and LAK this cell or the clean one lacks the second, refined self-consistent run, so their difference is less sure.", "r²SCAN": 0.004, "PBEsol": 0.006, "LAK": 0.004}, {"member": "S", "note": "The clean boundary has 0.627 fΩ m² in r²SCAN. In r²SCAN and PBEsol and LAK this cell or the clean one lacks the second, refined self-consistent run, so their difference is less sure.", "r²SCAN": 0.004, "PBEsol": 0.006, "LAK": 0.004}, {"member": "Si", "note": "The clean boundary has 0.627 fΩ m² in r²SCAN. In r²SCAN and PBEsol and LAK this cell or the clean one lacks the second, refined self-consistent run, so their difference is less sure.", "r²SCAN": 0.011, "PBEsol": 0.012, "LAK": 0.01}, {"member": "Sn", "note": "The clean boundary has 0.627 fΩ m² in r²SCAN. In r²SCAN and PBEsol and LAK this cell or the clean one lacks the second, refined self-consistent run, so their difference is less sure.", "r²SCAN": 0.061, "PBEsol": 0.062, "LAK": 0.061}, {"member": "Ta", "note": "The clean boundary has 0.627 fΩ m² in r²SCAN. In r²SCAN and PBEsol and LAK this cell or the clean one lacks the second, refined self-consistent run, so their difference is less sure.", "r²SCAN": 0.01, "PBEsol": 0.01, "LAK": 0.011}, {"member": "Ti", "note": "The clean boundary has 0.627 fΩ m² in r²SCAN. In r²SCAN and PBEsol and LAK this cell or the clean one lacks the second, refined self-consistent run, so their difference is less sure.", "r²SCAN": 0.017, "PBEsol": 0.016, "LAK": 0.018}, {"member": "W", "note": "The clean boundary has 0.627 fΩ m² in r²SCAN. In r²SCAN and PBEsol and LAK this cell or the clean one lacks the second, refined self-consistent run, so their difference is less sure.", "r²SCAN": 0.014, "PBEsol": 0.013, "LAK": 0.015}, {"member": "Zn", "note": "The clean boundary has 0.627 fΩ m² in r²SCAN. In r²SCAN and PBEsol and LAK this cell or the clean one lacks the second, refined self-consistent run, so their difference is less sure.", "r²SCAN": 0.047, "PBEsol": 0.047, "LAK": 0.048}], "agreement": {"margin": 0.019, "PBEsol against r²SCAN": {"on_each_member's_sign": {"agree": 8, "disagree": 0, "too_close_to_tell": 15}, "on_each_pair's_order": {"agree": 135, "disagree": 0, "too_close_to_tell": 118}, "mean_difference": -4.35e-05, "mean_absolute_difference_as_percent_of_the_mean_size": 9.9, "mean_absolute_difference_in_changes_between_members_as_percent_of_their_mean_size": 10.6}, "LAK against r²SCAN": {"on_each_member's_sign": {"agree": 8, "disagree": 0, "too_close_to_tell": 13}, "on_each_pair's_order": {"agree": 124, "disagree": 0, "too_close_to_tell": 86}, "mean_difference": -0.000238, "mean_absolute_difference_as_percent_of_the_mean_size": 4.0, "mean_absolute_difference_in_changes_between_members_as_percent_of_their_mean_size": 4.2}}}, {"quantity": "the added specific resistance at 2.26 guests per nm², in fΩ m²", "methods_and_checks": [{"for": ["Ag", "Al", "B", "C", "Cl", "Cu", "F", "H", "Mg", "Mo", "N", "Ni", "O", "P", "S", "Si", "Sn", "Ta", "Ti", "W", "Zn"], "about": "Landauer transmission from plane-wave DFT, in r²SCAN, PBEsol and LAK (the meta-GGA of Lebeda, Aschebrock and Kümmel), across one flat, ordered boundary that r²SCAN relaxed from potentials' proposals. The resistance leaves out the perfect crystals' ballistic one. We found no usable measurement of what a known amount of an impurity adds to a boundary's resistance. On elemental metals' clean boundaries this method missed its lab check, as in earlier studies, since real polycrystals resisted up to several times as much. The guests are an ordered array, relaxed from the lowest site that a dilute search found."}, {"for": ["Co", "Mn"], "about": "The resistance leaves out the perfect crystals' ballistic one. We found no usable measurement of what a known amount of an impurity adds to a boundary's resistance. On elemental metals' clean boundaries this method missed its lab check, as in earlier studies, since real polycrystals resisted up to several times as much. The guests are an ordered array, relaxed from the lowest site that a dilute search found."}], "members": [{"member": "Ag", "note": "The clean boundary has 0.627 fΩ m² in r²SCAN. From its start at the searched site the grains slid by 0.6 Å, and neighbours' distances changed by up to 0.6 Å. So the boundary has changed its form, and the added resistance includes that. In r²SCAN and PBEsol and LAK this cell or the clean one lacks the second, refined self-consistent run, so their difference is less sure.", "r²SCAN": 0.05, "PBEsol": 0.052, "LAK": 0.049}, {"member": "Al", "note": "The clean boundary has 0.627 fΩ m² in r²SCAN. In r²SCAN and PBEsol and LAK this cell or the clean one lacks the second, refined self-consistent run, so their difference is less sure.", "r²SCAN": 0.17, "PBEsol": 0.17, "LAK": 0.174}, {"member": "B", "note": "The clean boundary has 0.627 fΩ m² in r²SCAN. From its start at the searched site the grains slid by 0.6 Å, and neighbours' distances changed by up to 0.7 Å. So the boundary has changed its form, and the added resistance includes that. In r²SCAN and PBEsol and LAK this cell or the clean one lacks the second, refined self-consistent run, so their difference is less sure.", "r²SCAN": -0.044, "PBEsol": -0.045, "LAK": -0.041}, {"member": "C", "note": "The clean boundary has 0.627 fΩ m² in r²SCAN. From its start at the searched site the grains slid by 0.6 Å, and neighbours' distances changed by up to 0.7 Å. So the boundary has changed its form, and the added resistance includes that. In r²SCAN and PBEsol and LAK this cell or the clean one lacks the second, refined self-consistent run, so their difference is less sure.", "r²SCAN": -0.044, "PBEsol": -0.041, "LAK": -0.046}, {"member": "Cl", "note": "The clean boundary has 0.627 fΩ m² in r²SCAN. From its start at the searched site the grains slid by 0.8 Å, and neighbours' distances changed by up to 0.9 Å. So the boundary has changed its form, and the added resistance includes that. In r²SCAN and PBEsol and LAK this cell or the clean one lacks the second, refined self-consistent run, so their difference is less sure.", "r²SCAN": 0.031, "PBEsol": 0.03, "LAK": 0.034}, {"member": "Co", "r²SCAN": 0.016, "PBEsol": -0.01, "LDA": -0.013}, {"member": "Cu", "note": "The clean boundary has 0.627 fΩ m² in r²SCAN. From its start at the searched site the grains slid by 0.6 Å, and neighbours' distances changed by up to 0.6 Å. So the boundary has changed its form, and the added resistance includes that. In r²SCAN and PBEsol and LAK this cell or the clean one lacks the second, refined self-consistent run, so their difference is less sure.", "r²SCAN": 0.048, "PBEsol": 0.05, "LAK": 0.047}, {"member": "F", "note": "The clean boundary has 0.627 fΩ m² in r²SCAN. From its start at the searched site the grains slid by 0.5 Å, and neighbours' distances changed by up to 1.1 Å. So the boundary has changed its form, and the added resistance includes that. In r²SCAN and PBEsol and LAK this cell or the clean one lacks the second, refined self-consistent run, so their difference is less sure.", "r²SCAN": 0.059, "PBEsol": 0.061, "LAK": 0.059}, {"member": "H", "note": "The clean boundary has 0.627 fΩ m² in r²SCAN. In r²SCAN and PBEsol and LAK this cell or the clean one lacks the second, refined self-consistent run, so their difference is less sure.", "r²SCAN": 0.014, "PBEsol": 0.014, "LAK": 0.014}, {"member": "Mg", "note": "The clean boundary has 0.627 fΩ m² in r²SCAN. In r²SCAN and PBEsol and LAK this cell or the clean one lacks the second, refined self-consistent run, so their difference is less sure.", "r²SCAN": 0.203, "PBEsol": 0.204, "LAK": 0.207}, {"member": "Mn", "r²SCAN": 0.101, "PBEsol": 0.058, "LDA": 0.045}, {"member": "Mo", "note": "The clean boundary has 0.627 fΩ m² in r²SCAN. In r²SCAN and PBEsol and LAK this cell or the clean one lacks the second, refined self-consistent run, so their difference is less sure.", "r²SCAN": 0.041, "PBEsol": 0.038, "LAK": 0.044}, {"member": "N", "note": "The clean boundary has 0.627 fΩ m² in r²SCAN. From its start at the searched site the grains slid by 0.6 Å, and neighbours' distances changed by up to 0.6 Å. So the boundary has changed its form, and the added resistance includes that. In r²SCAN and PBEsol and LAK this cell or the clean one lacks the second, refined self-consistent run, so their difference is less sure.", "r²SCAN": -0.042, "PBEsol": -0.034, "LAK": -0.047}, {"member": "Ni", "note": "The clean boundary has 0.627 fΩ m² in r²SCAN. From its start at the searched site the grains slid by 0.6 Å, and neighbours' distances changed by up to 0.6 Å. So the boundary has changed its form, and the added resistance includes that. In r²SCAN and PBEsol and LAK this cell or the clean one lacks the second, refined self-consistent run, so their difference is less sure.", "r²SCAN": 0.007, "PBEsol": 0.009, "LAK": 0.006}, {"member": "O", "note": "The clean boundary has 0.627 fΩ m² in r²SCAN. From its start at the searched site the grains slid by 0.6 Å, and neighbours' distances changed by up to 0.9 Å. So the boundary has changed its form, and the added resistance includes that. In r²SCAN and PBEsol and LAK this cell or the clean one lacks the second, refined self-consistent run, so their difference is less sure.", "r²SCAN": -0.028, "PBEsol": -0.023, "LAK": -0.032}, {"member": "P", "note": "The clean boundary has 0.627 fΩ m² in r²SCAN. In r²SCAN and PBEsol and LAK this cell or the clean one lacks the second, refined self-consistent run, so their difference is less sure.", "r²SCAN": 0.019, "PBEsol": 0.02, "LAK": 0.019}, {"member": "S", "note": "The clean boundary has 0.627 fΩ m² in r²SCAN. From its start at the searched site the grains slid by 0.2 Å, and neighbours' distances changed by up to 1.2 Å. So the boundary has changed its form, and the added resistance includes that. In r²SCAN and PBEsol and LAK this cell or the clean one lacks the second, refined self-consistent run, so their difference is less sure.", "r²SCAN": 0.024, "PBEsol": 0.023, "LAK": 0.027}, {"member": "Si", "note": "The clean boundary has 0.627 fΩ m² in r²SCAN. From its start at the searched site the grains slid by 0.1 Å, and neighbours' distances changed by up to 1.2 Å. So the boundary has changed its form, and the added resistance includes that. In r²SCAN and PBEsol and LAK this cell or the clean one lacks the second, refined self-consistent run, so their difference is less sure.", "r²SCAN": 0.03, "PBEsol": 0.031, "LAK": 0.029}, {"member": "Sn", "note": "The clean boundary has 0.627 fΩ m² in r²SCAN. From its start at the searched site the grains slid by 0.6 Å, and neighbours' distances changed by up to 0.9 Å. So the boundary has changed its form, and the added resistance includes that. In r²SCAN and PBEsol and LAK this cell or the clean one lacks the second, refined self-consistent run, so their difference is less sure.", "r²SCAN": 0.312, "PBEsol": 0.314, "LAK": 0.315}, {"member": "Ta", "note": "The clean boundary has 0.627 fΩ m² in r²SCAN. From its start at the searched site the grains slid by 0.4 Å, and neighbours' distances changed by up to 1.2 Å. So the boundary has changed its form, and the added resistance includes that. In r²SCAN and PBEsol and LAK this cell or the clean one lacks the second, refined self-consistent run, so their difference is less sure.", "r²SCAN": 0.08, "PBEsol": 0.078, "LAK": 0.086}, {"member": "Ti", "note": "The clean boundary has 0.627 fΩ m² in r²SCAN. From its start at the searched site the grains slid by 0.7 Å, and neighbours' distances changed by up to 0.6 Å. So the boundary has changed its form, and the added resistance includes that. In r²SCAN and PBEsol and LAK this cell or the clean one lacks the second, refined self-consistent run, so their difference is less sure.", "r²SCAN": 0.051, "PBEsol": 0.051, "LAK": 0.054}, {"member": "W", "note": "The clean boundary has 0.627 fΩ m² in r²SCAN. In r²SCAN and PBEsol and LAK this cell or the clean one lacks the second, refined self-consistent run, so their difference is less sure.", "r²SCAN": 0.06, "PBEsol": 0.056, "LAK": 0.068}, {"member": "Zn", "note": "The clean boundary has 0.627 fΩ m² in r²SCAN. From its start at the searched site the grains slid by 0.5 Å, and neighbours' distances changed by up to 0.9 Å. So the boundary has changed its form, and the added resistance includes that. In r²SCAN and PBEsol and LAK this cell or the clean one lacks the second, refined self-consistent run, so their difference is less sure.", "r²SCAN": 0.226, "PBEsol": 0.226, "LAK": 0.229}], "agreement": {"margin": 0.019, "PBEsol against r²SCAN": {"on_each_member's_sign": {"agree": 19, "disagree": 0, "too_close_to_tell": 4}, "on_each_pair's_order": {"agree": 198, "disagree": 1, "too_close_to_tell": 54}, "mean_difference": -0.00226, "mean_absolute_difference_as_percent_of_the_mean_size": 6.5, "mean_absolute_difference_in_changes_between_members_as_percent_of_their_mean_size": 8.8}, "LAK against r²SCAN": {"on_each_member's_sign": {"agree": 18, "disagree": 0, "too_close_to_tell": 3}, "on_each_pair's_order": {"agree": 169, "disagree": 0, "too_close_to_tell": 41}, "mean_difference": 0.00133, "mean_absolute_difference_as_percent_of_the_mean_size": 3.7, "mean_absolute_difference_in_changes_between_members_as_percent_of_their_mean_size": 3.7}, "LDA against r²SCAN": {"on_each_member's_sign": {"agree": 1, "disagree": 0, "too_close_to_tell": 1}, "on_each_pair's_order": {"agree": 1, "disagree": 0}, "mean_difference": -0.0425, "mean_absolute_difference_as_percent_of_the_mean_size": 72.6, "mean_absolute_difference_in_changes_between_members_as_percent_of_their_mean_size": 31.8}}}]}